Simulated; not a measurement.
{"formula": "TlCaSeCl", "space_group": "R3m", "property": "refractive index and optical absorption", "method": {"name": "r²SCAN+rVV10 by independent particles, moved to HSE06's gap, without excitons, local fields, phonons or spin–orbit coupling", "program": "dft", "known_error": "In our tests on 54 crystals with direct gaps over 1.2 eV, it missed the refractive index measured below the gap by 3% on average, while Abbe numbers were about a quarter too high, and absorption near the edge was often only half the measured."}, "notes": ["Local fields would lower the index and the absorption most for light polarised perpendicular to its layers. In our tests on four layered semiconductors, that index less the one within the layers was 0.2 to 0.6 too high, so a large birefringence may be half the real one, and a small one many times too small or of the wrong sign. If p, d or f levels of Tl form a band edge, spin–orbit coupling mixes them, which can shrink the spread between polarisations.", "The onsets share the error of HSE06's gap. In our tests on ten halides of Tl or Pb, HSE06 without spin–orbit coupling missed the measured gap by 0.3 eV on average, either way.", "In our tests on five halides of Tl or Pb, HSE06's gap with the coupling was 0.4 to 1.0 eV narrower than the measured one.", "Coordinates of k are in the reciprocal axes of the conventional cell.", "The remaining notes are on the crystal's structure and ground state.", "Without spin–orbit coupling, the gap in r²SCAN+rVV10 of a halide of Tl or Pb is typically about 10% too narrow.", "With spin–orbit coupling a gap in r²SCAN+rVV10 is usually too narrow, so it needn't be nearer the real one than the gap without."], "caution": "Some of these results are doubtful; see the notes after them.", "structure": {"cell": {"a": 4.151, "c": 23.523}, "sites": [["Tl", "3a", 0, 0, 0], ["Ca", "3a", 0, 0, 0.1835], ["Se", "3a", 0, 0, 0.5859], ["Cl", "3a", 0, 0, 0.7876]], "relaxed_in": "r²SCAN+rVV10", "starting_structure": "a calculated one from the Alexandria database"}, "values": {"refractive_index_at_long_wavelengths": 2.26, "electronic_permittivity": 5.1, "refractive_index_at_589_nm": 2.39, "birefringence_at_long_wavelengths": 0.009, "birefringence_at_589_nm": 0.002, "abbe_number": 12, "onset_of_direct_absorption_at_1_per_μm_eV": 3.66, "onset_above_band_gap_eV": 0.54, "onset_of_direct_absorption_at_10_per_μm_eV": 3.88, "direct_absorption_at_589_nm_per_μm": 0, "efficiency_of_an_ideal_solar_cell_0.5_μm_thick_by_direct_absorption_percent": 0.8}, "ground_state": {"method": "r²SCAN+rVV10", "program": "dft", "energy_above_hull_meV_per_atom": 21, "magnetic_order": "none"}, "notes_on_the_results": {"notes": ["Every transition is moved up by 0.32 eV, which makes the least direct gap 3.44 eV, as in HSE06. The band gap in HSE06 is 3.12 eV, and without phonons nothing is absorbed between the two.", "The transition across r²SCAN+rVV10's least direct gap, at the zone-boundary point k = (0, 0, 1.5), is allowed: its Kane energy 2|p|²/m is 2.48 eV, as a mean over polarisations (0.00 across c and 7.4 along c).", "Some polarisation reaches 1 per μm at 3.47 eV, and at 3.80 eV all of them do, a spread of 0.33 eV. By axis, it is first reached at 3.80 eV across c and 3.47 eV along c.", "Up to 10 eV, the mean ε₂, smoothed by 0.1 eV, has peaks of 7.0 at 4.2 eV, 12 at 5.2 eV, 8.9 at 6.0 eV and 3.4 at 8.1 eV.", "Sunlight (AM1.5G) offers 1.3 mA/cm² above the band gap of 3.12 eV, of which a film 500 nm thick on a mirror, with no reflection at its front, absorbs 0.3 by direct transitions. With only the radiative loss of a perfect absorber with that gap, a film's efficiency would be 0.8%. With so indirect a gap a real film also absorbs with a phonon's help, as silicon does, and could be far more efficient.", "Spin–orbit coupling, which is left out, narrows the least direct gap by 0.16 eV, and may move the onsets by as much."]}, "run_times": {"this_property": ["HSE06 single point with band energies (4 atoms, 100 k-points, bands at 3 k-points): 14 s on 16 vCPUs (AMD EPYC).", "r²SCAN+rVV10 single point with independent-particle optics (4 atoms, 196 k-points, 50 bands, k·p interpolation between the k-points): 22 s on 4 vCPUs (AMD EPYC).", "r²SCAN+rVV10 single point with independent-particle optics (4 atoms, 196 k-points, 1 k-point for the optics, 15 empty bands): 13 s on 4 vCPUs (AMD EPYC).", "Together these used 6.1 vCPU-minutes."]}}